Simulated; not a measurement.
{"formula": "TiRhP", "space_group": "P-62m", "property": "band gap", "method": {"name": "HSE06, without phonons or spin–orbit coupling", "program": "dft", "known_error": "In our tests HSE06 closed several narrow gaps, of up to 0.3 eV, and an optical one of 0.75 eV. A zero can also be false where the real crystal has a lower symmetry."}, "caution": "The crystal's structure or ground state is in some doubt; see the notes after the results.", "structure": {"cell": {"a": 6.25, "c": 3.654}, "sites": [["Ti", "3f", 0.41, 0, 0], ["Rh", "3g", 0.7398, 0, 0.5], ["P", "1a", 0, 0, 0], ["P", "2d", "1/3", "2/3", 0.5]], "relaxed_in": "r²SCAN", "starting_structure": "a calculated one from the Open Quantum Materials Database"}, "values": {"band_gap_eV": 0.0}, "ground_state": {"method": "r²SCAN", "program": "dft", "energy_above_hull_meV_per_atom": 55, "band_gap_eV": 0.0, "magnetic_order": "none"}, "notes_on_the_results": {"notes": ["The remaining notes are on the crystal's structure and ground state.", "The crystal lies 55 meV per atom above another structure of this formula, one built by analogy with a form of TiRhAs, in space group Pnma."]}, "run_times": {"this_property": ["HSE06 single point with band energies (9 atoms, 200 k-points, bands at 12 k-points): 41 s on 16 vCPUs (AMD EPYC)."]}}